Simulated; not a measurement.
{"fragment": "Ru(CO)5", "formula": "RuC5O5", "covered_by": "CO*, 12 in the cell, or 7.5 a nm²", "face": "Ru(0001)", "about": "Part of a network of reactions for the thermal atomic layer deposition of Ru on itself. The slab was cut from the crystal at rev-vdW-DF2's lattice (a = 2.711, c = 4.276 Å), and is 6.4 Å thick, with its lowest 50% of atoms held. In rev-vdW-DF2's tests of this slab with Cl, CO and an adatom, a finer k-mesh than the energies' moved an energy of adsorption by up to 0.01 eV (0.5%), a wider cell (where the site was the same) by 0.01 eV (0.6%), and more held layers by 0.07 eV (3.3%), where the percentages are of those energies' mean size.", "method": "Plane-wave PAW DFT in our DFT code. rev-vdW-DF2 made the structures and vibrations, from starts that learned potentials proposed, and r²SCAN+rVV10, optB88-vdW and RPBE are single points on those structures. optB88-vdW is close kin to rev-vdW-DF2, so their agreement shows little. RPBE has no dispersion, so it binds large fragments too weakly, to the slab and to each other. A star marks what is adsorbed. Energies are electronic, with no zero-point energy unless they say so. PET-MAD ran with D3 dispersion. The slab is Ru100, with its lowest 50 atoms held, in a cell of 1.59 nm² by 25 Å, with a dipole correction. Its k-mesh is 2×2 shifted for structures and 3×3 shifted for energies, which are extrapolated from a Gaussian smearing of 0.2 eV. Each energy had a search for lower electronic states. rev-vdW-DF2's also tested for a magnet, and the other methods have spin only where it found one. In a bond or a structure the slab's atoms are marked (s) and the layer's (l), and z is from the slab's highest atom under the layer alone. Atoms count as bonded within 1.22 times the sum of their covalent radii plus 0.1 Å, and hollows of different stacking aren't told apart. Wavenumbers are with the slab held still, so by the reduced mass the stretch of a bond to one of its atoms is too low, by up to about half where that atom is much the lighter. The layer is held still too, so the stretch of a heavy atom's bond to one of its light atoms can be several times too low. The layer's copies are spectators, and whatever the equation names is added to them. Every structure has that same count, which stay whole on the slab but are arranged anew, and its energy is taken against the layer alone, as its own search arranged it, which needn't be the lowest way. What is added can squeeze the spectators into the rest of a small cell, which can cost more than on a wide face at this coverage. Only a metal atom that is added, bare or in a complex, may bond to spectators, and not if one of its ligands is their like. Any other bond to one counts as another species, and so as another step. Whether such a layer would form, or last at a process's temperature, isn't tested here.", "the_layer_alone_in_rev-vdW-DF2": {"copies_by_their_bonds": {"C to 1 Ru": 9, "C to 3 Ru": 3}}, "known_errors": ["Against 9 binding energies of H, O and small molecules on Ru, Rh and Ir, derived from measurements, the mean absolute error was 0.33 eV (29% of the mean size) in rev-vdW-DF2, 0.49 (43%) in r²SCAN+rVV10, 0.33 (29%) in optB88-vdW and 0.29 (25%) in RPBE. In rev-vdW-DF2, all of them were too strong. RPBE's error is mostly that of NH₃ and two alkanes, which it binds too weakly or not at all. In rev-vdW-DF2, 7 differences between them of over 0.2 eV (0.61 on average) were 25% off, and 100% had the right sign. So rev-vdW-DF2 missed our pass mark (0.2 eV and 25%, with differences under 50% off and 85% right in sign). Trends between faces are barely tested. No measured case had a halogen, a precursor or a large ligand, or was on Mo or a compound.", "In all 26 whole reactions that were checked against tabulated enthalpies (of metal halides, carbonyls and RuO₄), all four methods put the way from the gaseous precursor to the film too far uphill, by a mean 1.6 to 1.9 eV a molecule (47% to 57% of the mean size). Their spread doesn't show this error, and how it's shared among the steps is unknown.", "That check is of clean faces. Among spectators only two values were checked, water's binding among O on Ru and CO's barrier to burning among O on Rh (with 0.44 of a layer, against the measured 0.5), and the mean absolute error was 0.18 eV (20% of the mean size) in rev-vdW-DF2, 0.33 (37%) in r²SCAN+rVV10, 0.18 (21%) in optB88-vdW and 0.27 (30%) in RPBE. These are too few for a pass.", "A lower arrangement may exist. A fragment that is no step's reactant has seldom had such a start.", "Of 161 random states and tops on covered faces, a search twice as long from another seed found one lower by over 0.1 eV for 29 (18%), by 1.12 eV at most, and only a higher one for 25. It found one for 1 of the 2 that had none.", "In 14 random cases with no spin in the narrower cells, VASP's r²SCAN+rVV10 gave the saddles' heights over their two ends within 0.008 eV of this program's on average (1.0% of their mean size), and 0.04 eV at worst."], "search": "The learned potential PET-MAD relaxed 56 starts, and then 32 changes to the lowest. The starts brought the free molecule down onto the layer or into a hole in it, or took its poses from the clean face, so a lower form may lie behind a barrier. One more had DFT's state on the clean face, held while the spectators settled. Some were set aside, as it broke up (4 starts); it bonded to a spectator (1 start). Another learned potential relaxed the lowest again. DFT relaxed 5 of the proposed structures.", "reaction": "Ru(CO)5(g) → Ru(CO)5*", "its_energy_eV": {"covered": {"rev-vdW-DF2": -3.59, "r²SCAN+rVV10": -4.39, "optB88-vdW": -3.33, "RPBE": 0.02, "range": "4.41 eV, 156% of their mean size (1.06 eV without RPBE)", "signs": "too near zero to tell"}, "clean": {"rev-vdW-DF2": -4.55, "r²SCAN+rVV10": -5.32, "optB88-vdW": -4.32, "RPBE": -2.15}}, "rise_from_the_clean_face_eV": {"rev-vdW-DF2": 0.96, "optB88-vdW": 0.99, "RPBE": 2.17, "signs": "agree"}, "entrance": "PET-MAD pressed the molecule through the layer onto the slab and lifted it off in several ways, and DFT relaxed only the highest point of the lowest one or two, with the height of its centre held and springs that keep its bonds from stretching far, which can raise it. A point whose layer then moved by over 0.8 Å is passed over, so the easiest way in may be lower. It lay 5.9 Å from the slab, and at -0.16 eV against the free molecule in rev-vdW-DF2. So no clear barrier over the gas was seen, but the potential may hide one further in. The layer moved by up to 0.3 Å in that relaxation, so a point further in may lie higher.", "in_rev-vdW-DF2": {"bonded": "Ru to 3 Ru; C to 3 Ru; C to 2 Ru (×2); O to 1 Ru (×2); C to 1 Ru", "bonded_on_the_clean_face": "Ru to 3 Ru; C to 3 Ru; C to 1 Ru (×2); C to 2 Ru; O to 1 Ru", "bonds_to_the_slab_Å": {"Ru1–Ru(s)": [2.7, 2.78, 2.97], "C2–Ru(s)": [2.05, 2.07, 2.12], "C4–Ru(s)": [1.96, 2.14], "C6–Ru(s)": [2.09, 2.4], "O7–Ru(s)": [2.21], "C8–Ru(s)": [2.01], "O9–Ru(s)": [2.39]}, "own_bonds_Å": {"Ru1–O3": 2.3, "C2–O3": 1.23, "Ru1–C4": 2.47, "Ru1–O5": 2.23, "C4–O5": 1.22, "Ru1–C6": 1.96, "C6–O7": 1.23, "Ru1–C8": 2.0, "C8–O9": 1.22, "Ru1–C10": 1.92, "C10–O11": 1.15}, "bader_charge_e": -1.28, "bader_charges_e": {"Ru1": 0.86, "C2": 0.48, "O3": -1.05, "C4": 0.53, "O5": -1.06, "C6": 0.55, "O7": -1.07, "C8": 0.64, "O9": -1.08, "C10": 1.0, "O11": -1.06}, "work_function_eV": {"the_layer_alone": 6.45, "with_it": 6.4}, "wavenumbers_cm-1": "54 58 93 109 127 152 160 183 200 223 262 275 289 328 344 356 369 381 391 404 413 428 442 448 470 483 520 604 1485 1500 1559 1584 2041", "to_the_nearest_spectators_Å": ["C2–C(l) 2.82", "O7–C(l) 2.90", "O7–C(l) 2.95"], "structure_Å": "Ru1 0.00 0.00 2.29; C2 -1.50 -1.95 1.33; O3 -1.26 -1.91 2.54; C4 -2.11 1.00 1.50; O5 -1.97 0.97 2.71; C6 1.06 1.54 1.70; O7 2.12 2.06 2.05; C8 1.49 -1.24 1.77; O9 2.21 -2.13 2.19; C10 0.74 0.08 4.06; O11 1.24 0.14 5.09; Ru(s) -1.50 -0.38 -0.02; Ru(s) 1.27 -0.43 -0.05; Ru(s) -0.11 1.90 0.01; Ru(s) -2.88 -2.75 0.04; Ru(s) -0.16 -2.78 -0.09; Ru(s) -2.85 1.91 -0.07; Ru(s) 2.57 1.95 -0.12; Ru(s) 2.55 -2.75 -0.10; C(l) -4.32 -2.04 1.42; C(l) 4.97 1.55 1.83; C(l) 2.54 4.90 1.36"}, "doubts": ["Some of these results are doubtful; see the notes after them."], "notes_on_the_results": {"doubts": ["Ru(CO)5* has a ligand that touches its Ru only by another atom than the usual C, which is 2.64 Å away.", "In rev-vdW-DF2 1 of 5 starts of Ru(CO)5* didn't stay as they were. The lowest of those became Ru(CO)4* + CO*, 0.31 eV above the given state, which may be short-lived.", "Ru(CO)5* on the clean face has a ligand that touches its Ru only by another atom than the usual C, which is 2.73 Å away.", "Ru(CO)5* on the clean face has a ligand that touches its Ru only by another atom than the usual C, which is 2.76 Å away.", "In rev-vdW-DF2 2 of 4 starts of Ru(CO)5* on the clean face didn't stay as they were. The lowest of those became Ru(CO)3* + 2 CO*, 0.07 eV above the given state, which may be short-lived.", "On PET-MAD 85 of 112 starts of Ru(CO)5* on the clean face broke up, so it may split as it lands. Its state is only the lowest that stayed whole."]}, "run_times": ["a search for a fragment's layers with the learned potential PET-MAD (162 atoms): 6,387 s on 16 vCPUs (Intel Xeon).", "anneals by molecular dynamics, and relaxations with a learned potential, and not DFT (124 atoms): 108 s on one shared H100.", "relaxations with a learned potential, and not DFT, 2 runs (124 to 135 atoms): 2 to 8 s each on one shared H100.", "rev-vdW-DF2 relaxation of a slab in our DFT code, 9 runs (124 to 135 atoms): 232 to 1,559 s each on 16 vCPUs (AMD EPYC, Intel Xeon).", "rev-vdW-DF2 single point on a slab in our DFT code, with a search for lower electronic states, 4 runs (124 to 135 atoms): 62 to 3,045 s each on 16 vCPUs (AMD EPYC, Intel Xeon).", "a search for a fragment's poses with the learned potential PET-MAD (111 atoms): 2,005 s on 16 vCPUs (AMD EPYC).", "a search for a fragment's poses among spectators with the learned potential PET-MAD (135 atoms): 1,766 s on 16 vCPUs (Intel Xeon).", "a search for spectators' places around a held fragment with the learned potential PET-MAD (135 atoms): 149 s on 16 vCPUs (AMD EPYC).", "r²SCAN+rVV10 single point on a slab in our DFT code, with a search for lower electronic states, 4 runs (124 to 135 atoms): 342 to 1,721 s each on 16 vCPUs (AMD EPYC, Intel Xeon).", "optB88-vdW single point on a slab in our DFT code, with a search for lower electronic states, 4 runs (124 to 135 atoms): 107 to 450 s each on 16 vCPUs (AMD EPYC, Intel Xeon).", "RPBE single point on a slab in our DFT code, with a search for lower electronic states, 4 runs (124 to 135 atoms): 91 to 328 s each on 16 vCPUs (AMD EPYC, Intel Xeon).", "rev-vdW-DF2 force constants of an adsorbate by finite differences in our DFT code, 2 runs (135 atoms): 2,759 to 2,858 s each on 16 vCPUs (Intel Xeon).", "rev-vdW-DF2 relaxation with a molecule's height held in our DFT code, with the learned potential PET-MAD choosing the steps, 2 runs (135 atoms): 505 to 819 s each on 16 vCPUs (AMD EPYC, Intel Xeon).", "a run of our DFT code that needed more memory, 2 runs (124 to 135 atoms): 525 to 741 s each on 16 vCPUs (Intel Xeon).", "rev-vdW-DF2 single point on a slab in our DFT code, with a search for lower electronic states, 2 runs (124 to 135 atoms): 513 to 558 s each on 32 vCPUs (AMD EPYC)."]}